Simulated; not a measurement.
{"formula": "Cs2PbCdBr6", "space_group": "Fm-3m", "property": "refractive index and optical absorption", "method": {"name": "r²SCAN+rVV10 by independent particles, moved to HSE06's gap, without excitons, local fields, phonons or spin–orbit coupling", "program": "dft", "known_error": "In our tests on 54 crystals with direct gaps over 1.2 eV, it missed the refractive index measured below the gap by 3% on average, while Abbe numbers were about a quarter too high, and absorption near the edge was often only half the measured."}, "notes": ["The onsets share the error of HSE06's gap. In our tests on ten halides of Tl or Pb, HSE06 without spin–orbit coupling missed the measured gap by 0.3 eV on average, either way.", "In our tests on five halides of Tl or Pb, HSE06's gap with the coupling was 0.4 to 1.0 eV narrower than the measured one.", "Coordinates of k are in the reciprocal axes of the conventional cell.", "The remaining notes are on the crystal's structure and ground state.", "Without spin–orbit coupling, the gap in r²SCAN+rVV10 of a halide of Tl or Pb is typically about 10% too narrow.", "With spin–orbit coupling a gap in r²SCAN+rVV10 is usually too narrow, so it needn't be nearer the real one than the gap without."], "caution": "Some of these results are doubtful; see the notes after them.", "values": {"refractive_index_at_long_wavelengths": 1.98, "electronic_permittivity": 3.92, "refractive_index_at_589_nm": 2.08, "abbe_number": 12, "onset_of_direct_absorption_at_1_per_μm_eV": 3.49, "onset_above_band_gap_eV": 0.88, "onset_of_direct_absorption_at_10_per_μm_eV": 3.49, "direct_absorption_at_589_nm_per_μm": 0, "efficiency_of_an_ideal_solar_cell_0.5_μm_thick_by_direct_absorption_percent": 0.9}, "structure": {"cell": {"a": 11.364}, "sites": [["Cs", "8c", 0.25, 0.25, 0.25], ["Pb", "4a", 0, 0, 0], ["Cd", "4b", 0.5, 0.5, 0.5], ["Br", "24e", 0.2589, 0, 0]], "relaxed_in": "r²SCAN+rVV10", "starting_structure": "a calculated one from the Alexandria database"}, "ground_state": {"method": "r²SCAN+rVV10", "program": "dft", "energy_above_hull_meV_per_atom": 22, "magnetic_order": "none"}, "notes_on_the_results": {"notes": ["Every transition is moved up by 0.44 eV, which makes the least direct gap 3.49 eV, as in HSE06. The band gap in HSE06 is 2.61 eV, and without phonons nothing is absorbed between the two.", "The transition across r²SCAN+rVV10's least direct gap, at a point near k = (0.67, 0.41, 0.41), is allowed: its Kane energy 2|p|²/m is 2.61 eV, as a mean over polarisations.", "Up to 10 eV, the mean ε₂, smoothed by 0.1 eV, has peaks of 3.1 at 3.7 eV, 4.9 at 5.2 eV, 4.4 at 8.3 eV and 4.0 at 9.0 eV.", "Sunlight (AM1.5G) offers 4.9 mA/cm² above the band gap of 2.61 eV, of which a film 500 nm thick on a mirror, with no reflection at its front, absorbs 0.4 by direct transitions. With only the radiative loss of a perfect absorber with that gap, a film's efficiency would be 0.9%. With so indirect a gap a real film also absorbs with a phonon's help, as silicon does, and could be far more efficient.", "Spin–orbit coupling, which is left out, narrows the least direct gap by 0.24 eV, and may move the onsets by as much."]}, "run_times": {"this_property": ["HSE06 single point with band energies (10 atoms, 3×3×3 k-mesh, bands at 4 k-points): 15 s on 16 vCPUs (Intel Xeon).", "r²SCAN+rVV10 single point with independent-particle optics (10 atoms, 4×4×4 k-mesh, 110 bands, k·p interpolation between the k-points): 50 s on 4 vCPUs (Intel Xeon).", "r²SCAN+rVV10 single point with independent-particle optics (10 atoms, 4×4×4 k-mesh, 1 k-point for the optics, 25 empty bands): 53 s on 4 vCPUs (Intel Xeon).", "Together these used 11 vCPU-minutes."]}}